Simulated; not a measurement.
{"material": "amorphous Hf₀.₅Ti₀.₅O₁.₄₅N₀.₃₆ on Si", "family": "amorphous insulators on silicon, germanium and other cubic channels", "design": {"channel": "Si", "host": "Hf", "guest": "Ti", "share": 0.5, "nitrogen": 0.2}, "what": "one cell of amorphous Hf₀.₅Ti₀.₅O₁.₄₅N₀.₃₆", "formula": "Hf19Ti19N14O55", "method": "Quenched from the melt with the learned potential PET-MAD, which also gave the vibrations, and relaxed with its cell in r²SCAN (our DFT code). The gap with vibrations is from one snapshot, so its difference from the gap at rest is noisy. A gap is at Γ. It passes over one filled level for every 20 anions, and up to as many empty ones that are spread over fewer than ten atoms. The optical permittivity is from r²SCAN in VASP.", "check_against_measurements": {"summary": "This method failed its check, against internal photoemission from one group on 12 channels and photoemission from seven groups on silicon. Between channels, a change in the insulator's conduction edge over the channel's valence edge was 0.68 eV off (root mean square), where 0.5 was allowed and predicting no change gives 0.70. A change of insulator was 0.69 eV off for electrons, against 0.64, and 0.87 for holes, against 0.92. Without silica, both were about twice as far off as predicting no change. Against internal photoemission, the conduction edges of insulators other than silica lay 0.5 eV too low on silicon, on average, and 0.5 eV too high on germanium. Barriers for holes were 0.7 eV too high on average, and Al₂O₃'s and HfO₂'s on silicon 0.9 to 2.3 eV too high. Nine of the alloy channels weren't compared, SiGe among them. The channel's gap, which the barrier for electrons subtracts, is unchecked, as are the density, the permittivity and the bonds.", "properties": {}}, "caveats": ["By our own rule, a cell is partly crystallised if its cations' strongest Bragg peak is over half a perfect crystal's. Glassy ones have 0.15 to 0.4 of it, and some lie between.", "The hybrid's gaps of these glasses can miss those of real films by about 2 eV either way. Silica's is 9.9 eV against a measured 8.9 (Afanas'ev and Stesmans, 2000)."], "quench_ps": 14.7, "partly_crystallised": false, "density_g_cm3": 6.523, "optical_permittivity_zz": 5.116, "gap_ev": {"r2scan": 2.758, "hse06": 3.639, "dielectric_dependent_pbe0": 3.942, "dielectric_dependent_pbe0_with_vibrations": 3.983}, "cations": {"Hf": {"anions_around": 6.263, "median_bond_angstrom": 2.119}, "Ti": {"anions_around": 5.474, "median_bond_angstrom": 1.945}}, "largest_force_left_ev_angstrom": 0.045, "structure_from_learned_potential": {"lattice_angstrom": [[11.122, 0.0, 0.0], [0.0, 11.122, 0.0], [0.0, 0.0, 11.122]], "sites_fractional": [["Ti", 0.4348, 0.1658, 0.6034], ["Hf", 0.7426, 0.7948, 0.1576], ["Ti", 0.6385, 0.172, 0.7665], ["O", 0.0192, 0.6747, 0.3633], ["Hf", 0.7405, 0.3187, 0.219], ["O", 0.6642, 0.1087, 0.9186], ["Hf", 0.6263, 0.6065, 0.4014], ["Ti", 0.2216, 0.3754, 0.7451], ["O", 0.1152, 0.2291, 0.4485], ["N", 0.1134, 0.3046, 0.1044], ["O", 0.8971, 0.2232, 0.2081], ["Ti", 0.5305, 0.3185, 0.0428], ["O", 0.217, 0.0568, 0.4915], ["O", 0.5448, 0.3622, 0.8625], ["O", 0.9926, 0.0638, 0.3389], ["O", 0.037, 0.1053, 0.7084], ["O", 0.205, 0.454, 0.5897], ["N", 0.0482, 0.4258, 0.3352], ["Hf", 0.5745, 0.7733, 0.9353], ["Ti", 0.1888, 0.1182, 0.7667], ["Hf", 0.9588, 0.256, 0.8394], ["Hf", 0.8222, 0.0621, 0.2754], ["O", 0.7752, 0.7212, 0.9958], ["O", 0.3879, 0.2339, 0.4061], ["Ti", 0.4443, 0.6095, 0.142], ["N", 0.9016, 0.7585, 0.6674], ["O", 0.3011, 0.4309, 0.2755], ["Hf", 0.1669, 0.5592, 0.2911], ["Ti", 0.5364, 0.4375, 0.6291], ["O", 0.4773, 0.0266, 0.2517], ["O", 0.8633, 0.9415, 0.1317], ["Ti", 0.8114, 0.5852, 0.6276], ["N", 0.364, 0.765, 0.5733], ["N", 0.2274, 0.1214, 0.2213], ["O", 0.2574, 0.4559, 0.893], ["O", 0.5855, 0.6388, 0.5877], ["Ti", 0.2518, 0.904, 0.5539], ["O", 0.6588, 0.9136, 0.0375], ["Ti", 0.9363, 0.7805, 0.5056], ["Ti", 0.2843, 0.6069, 0.6228], ["O", 0.2612, 0.9656, 0.7118], ["O", 0.3712, 0.6548, 0.9704], ["O", 0.2487, 0.6189, 0.4433], ["N", 0.6958, 0.4594, 0.665], ["Ti", 0.4382, 0.3766, 0.3317], ["Ti", 0.3564, 0.7406, 0.3849], ["O", 0.7438, 0.0904, 0.6755], ["O", 0.6952, 0.1227, 0.1445], ["N", 0.573, 0.2671, 0.6074], ["O", 0.3095, 0.894, 0.3749], ["Hf", 0.555, 0.9298, 0.3955], ["O", 0.2415, 0.0479, 0.9223], ["O", 0.8654, 0.4561, 0.1853], ["O", 0.4985, 0.4664, 0.4666], ["O", 0.4539, 0.9223, 0.0043], ["O", 0.7273, 0.4271, 0.3775], ["O", 0.0532, 0.363, 0.7173], ["N", 0.4914, 0.0865, 0.7441], ["O", 0.5888, 0.5876, 0.8904], ["O", 0.9275, 0.4028, 0.9445], ["Hf", 0.0499, 0.3737, 0.5286], ["O", 0.8452, 0.9257, 0.8544], ["O", 0.549, 0.3106, 0.2174], ["Hf", 0.0294, 0.0714, 0.5166], ["Ti", 0.5395, 0.0468, 0.0955], ["Hf", 0.7322, 0.4471, 0.8686], ["N", 0.5204, 0.7548, 0.3683], ["O", 0.0952, 0.8703, 0.536], ["O", 0.7854, 0.2895, 0.7909], ["O", 0.6247, 0.888, 0.5653], ["O", 0.1957, 0.6462, 0.7503], ["O", 0.7099, 0.9186, 0.3058], ["Hf", 0.8959, 0.7438, 0.8613], ["Ti", 0.8, 0.0272, 0.9876], ["Hf", 0.8897, 0.5461, 0.3539], ["Ti", 0.0058, 0.4267, 0.0917], ["O", 0.1502, 0.2423, 0.8767], ["N", 0.8952, 0.471, 0.537], ["O", 0.9164, 0.2282, 0.5463], ["O", 0.5236, 0.5334, 0.2591], ["N", 0.4379, 0.1759, 0.0365], ["N", 0.3981, 0.5089, 0.7131], ["O", 0.4482, 0.8079, 0.7991], ["O", 0.1154, 0.5592, 0.0995], ["O", 0.0542, 0.7331, 0.9305], ["Hf", 0.7759, 0.9145, 0.6751], ["Hf", 0.1947, 0.6243, 0.9346], ["Hf", 0.0721, 0.2301, 0.2715], ["Ti", 0.3233, 0.0851, 0.3503], ["N", 0.7983, 0.6745, 0.4759], ["O", 0.6667, 0.7978, 0.7722], ["O", 0.7342, 0.1935, 0.3791], ["O", 0.8764, 0.9435, 0.5148], ["N", 0.2896, 0.2318, 0.6863], ["O", 0.4456, 0.0322, 0.5008], ["Hf", 0.2459, 0.1847, 0.047], ["Hf", 0.392, 0.9744, 0.8455], ["O", 0.8431, 0.5767, 0.8061], ["O", 0.4363, 0.4525, 0.0531], ["Hf", 0.7585, 0.31, 0.5283], ["O", 0.9176, 0.1328, 0.9614], ["Ti", 0.4414, 0.5056, 0.879], ["Ti", 0.5286, 0.7757, 0.6462], ["O", 0.7514, 0.6495, 0.2608], ["O", 0.3136, 0.675, 0.2233], ["O", 0.5633, 0.7186, 0.1137], ["O", 0.6948, 0.3648, 0.0397]]}, "structure_after_r2scan": {"lattice_angstrom": [[11.233, -0.199, 0.187], [-0.199, 11.143, -0.231], [0.187, -0.231, 10.946]], "sites_fractional": [["Ti", 0.4371, 0.1656, 0.6104], ["Hf", 0.739, 0.7914, 0.1549], ["Ti", 0.638, 0.1696, 0.7747], ["O", 0.0233, 0.6716, 0.3682], ["Hf", 0.7405, 0.3188, 0.2192], ["O", 0.6497, 0.1135, 0.9314], ["Hf", 0.6279, 0.6063, 0.4069], ["Ti", 0.2251, 0.3805, 0.7485], ["O", 0.1039, 0.2276, 0.453], ["N", 0.1085, 0.307, 0.1039], ["O", 0.8953, 0.2256, 0.2046], ["Ti", 0.5337, 0.3137, 0.0383], ["O", 0.2159, 0.0581, 0.4743], ["O", 0.5473, 0.359, 0.863], ["O", 0.9846, 0.0662, 0.3353], ["O", 0.0398, 0.0997, 0.7007], ["O", 0.218, 0.4441, 0.5812], ["N", 0.0449, 0.4222, 0.3412], ["Hf", 0.5516, 0.774, 0.9304], ["Ti", 0.1854, 0.1242, 0.7708], ["Hf", 0.9444, 0.2485, 0.7938], ["Hf", 0.8178, 0.0661, 0.2757], ["O", 0.8214, 0.7158, 0.0166], ["O", 0.3919, 0.2291, 0.4069], ["Ti", 0.4536, 0.6019, 0.1463], ["N", 0.9142, 0.759, 0.6708], ["O", 0.2996, 0.4182, 0.2732], ["Hf", 0.17, 0.5455, 0.2862], ["Ti", 0.5348, 0.435, 0.6288], ["O", 0.4801, 0.0306, 0.2509], ["O", 0.859, 0.9546, 0.1223], ["Ti", 0.8213, 0.5891, 0.6332], ["N", 0.3492, 0.7691, 0.5712], ["N", 0.2269, 0.1335, 0.2187], ["O", 0.2656, 0.4515, 0.9057], ["O", 0.5552, 0.6425, 0.5875], ["Ti", 0.2608, 0.9137, 0.5501], ["O", 0.6574, 0.9053, 0.0266], ["Ti", 0.9478, 0.7816, 0.5078], ["Ti", 0.2914, 0.5973, 0.6196], ["O", 0.264, 0.9743, 0.7112], ["O", 0.3836, 0.6548, 0.9702], ["O", 0.2494, 0.6092, 0.4401], ["N", 0.6894, 0.4782, 0.6615], ["Ti", 0.4366, 0.3699, 0.3303], ["Ti", 0.3548, 0.7371, 0.3828], ["O", 0.7495, 0.0781, 0.7001], ["O", 0.6966, 0.1238, 0.1475], ["N", 0.5773, 0.2652, 0.6104], ["O", 0.3223, 0.8916, 0.3642], ["Hf", 0.5456, 0.9287, 0.3933], ["O", 0.2317, 0.0589, 0.9271], ["O", 0.8693, 0.4554, 0.1831], ["O", 0.4961, 0.4573, 0.4674], ["O", 0.4472, 0.9218, 0.0083], ["O", 0.7255, 0.4314, 0.3785], ["O", 0.0577, 0.3808, 0.7225], ["N", 0.49, 0.0882, 0.7478], ["O", 0.5923, 0.587, 0.8945], ["O", 0.9205, 0.394, 0.9311], ["Hf", 0.0524, 0.3786, 0.5329], ["O", 0.8455, 0.9144, 0.8556], ["O", 0.5498, 0.3047, 0.2162], ["Hf", 0.0342, 0.0632, 0.511], ["Ti", 0.5409, 0.0493, 0.0887], ["Hf", 0.7348, 0.4554, 0.873], ["N", 0.5184, 0.7501, 0.3693], ["O", 0.1001, 0.8786, 0.5288], ["O", 0.7715, 0.3018, 0.7723], ["O", 0.6226, 0.894, 0.5617], ["O", 0.1983, 0.6173, 0.7536], ["O", 0.7045, 0.9228, 0.306], ["Hf", 0.9212, 0.7484, 0.8688], ["Ti", 0.7963, 0.0291, 0.9857], ["Hf", 0.8895, 0.5463, 0.3556], ["Ti", 0.9993, 0.4194, 0.0748], ["O", 0.1367, 0.2497, 0.8692], ["N", 0.8972, 0.4707, 0.5386], ["O", 0.9145, 0.2368, 0.5844], ["O", 0.5276, 0.5287, 0.2609], ["N", 0.4368, 0.1704, 0.0302], ["N", 0.3973, 0.499, 0.7184], ["O", 0.4316, 0.8171, 0.7971], ["O", 0.1118, 0.5553, 0.0937], ["O", 0.0828, 0.7453, 0.9277], ["Hf", 0.7745, 0.9031, 0.678], ["Hf", 0.2048, 0.6248, 0.9425], ["Hf", 0.065, 0.2347, 0.2715], ["Ti", 0.3242, 0.0854, 0.3381], ["N", 0.7964, 0.6724, 0.4867], ["O", 0.6497, 0.7973, 0.7685], ["O", 0.7434, 0.2011, 0.389], ["O", 0.8804, 0.9362, 0.5179], ["N", 0.2926, 0.2344, 0.6902], ["O", 0.434, 0.025, 0.51], ["Hf", 0.2463, 0.1997, 0.0486], ["Hf", 0.384, 0.9854, 0.8552], ["O", 0.8507, 0.5828, 0.8125], ["O", 0.4386, 0.4458, 0.0569], ["Hf", 0.7617, 0.3182, 0.5417], ["O", 0.8992, 0.141, 0.9322], ["Ti", 0.445, 0.4976, 0.8827], ["Ti", 0.5172, 0.7868, 0.6409], ["O", 0.7527, 0.6552, 0.2661], ["O", 0.3161, 0.6635, 0.2181], ["O", 0.5708, 0.7147, 0.1096], ["O", 0.6955, 0.3693, 0.0409]]}, "run_times": ["r²SCAN and HSE06 on the channel's crystal in our DFT code (8 atoms): 26 s on 16 vCPUs (Intel Xeon).", "melt, quench and vibrations of the glass with PET-MAD, 6 runs (107 atoms): 1,925 to 3,617 s each on 4 vCPUs (AMD EPYC).", "r²SCAN relaxation of the glass in our DFT code, 6 runs (107 atoms): 217 to 420 s each on 16 vCPUs (AMD EPYC).", "levels of the glass in our DFT code, once with HSE06 and twice with dielectric-dependent PBE0, 6 runs (107 atoms): 442 to 1,060 s each on 16 vCPUs (AMD EPYC, Intel Xeon).", "melt and quench of the insulator on the channel with PET-MAD, 10 runs (221 atoms): 563 to 1,511 s each on 16 vCPUs (AMD EPYC, Intel Xeon).", "r²SCAN relaxation of the stack in our DFT code, 10 runs (221 atoms): 122 to 383 s each on 16 vCPUs (AMD EPYC, Intel Xeon)."]}